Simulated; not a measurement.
{"formula": "SrFe6Ge6", "space_group": "P6/mmm", "property": "magnetocrystalline anisotropy and orbital moments", "method": {"name": "r²SCAN with spin–orbit coupling, in the projected form, by second variation, summed by tetrahedra, without the spins' canting", "program": "dft", "known_error": "On 20 ferromagnetic metals in our tests, given their measured structures and orders, it had the measured easy direction for 16 and the anisotropy constant within a factor of two for 10, but another order can reverse its sign. r²SCAN has no unique form for spins that can tilt. On 60 random magnets with small cells, in the DFT code but with smearing, older PAW data and coarser k-meshes, the spin–orbit part in its multicollinear form, which we trust less, differed from the projected form's by a median of 21%, and had the other sign for 6."}, "notes": ["The anisotropy is for 0 K, and includes the dipolar energy. We haven't tested the orbital moments against measurements.", "An element's sites are numbered as they come in the structure.", "The remaining notes are on the crystal's structure and ground state.", "r²SCAN puts the magnetic metals Cr, Fe and Co too low in energy beside many of their compounds, so one that has been made can seem unstable, most of all where that element is among its competing phases.", "r²SCAN can give a metal moments that are too large, or that the real one lacks, and can choose the wrong order."], "caution": "Some of these results are doubtful; see the notes after them.", "structure": {"cell": {"a": 5.181, "c": 8.24}, "sites": [["Sr", "1a", 0, 0, 0], ["Fe", "6i", 0.5, 0, 0.253], ["Ge", "2c", "1/3", "2/3", 0], ["Ge", "2d", "1/3", "2/3", 0.5], ["Ge", "2e", 0, 0, 0.3501]], "relaxed_in": "r²SCAN", "starting_structure": "a guess, made by putting other elements into another crystal's structure, and relaxing or resizing it with learned potentials"}, "values": {"anisotropy_constant_MJ_per_m3": -0.58, "anisotropy_energy_meV_per_magnetic_atom": -0.12, "easy_plane_at_right_angles_to": "c", "direction_is_clear_of_the_k_point_error": true, "orbital_moments_μB": {"spins along c": {"Fe": 0.062, "Ge3": -0.003}, "spins along a": {"Fe": 0.062, "Ge3": 0.002}}}, "ground_state": {"method": "r²SCAN", "program": "dft", "energy_above_hull_meV_per_atom": 102, "magnetic_order": "antiferromagnetic"}, "notes_on_the_results": {"notes": ["In the calculated order, spins are parallel out to 2.59 Å, and opposed in all of the Fe–Fe pairs at 4.07 Å and in all at 4.17 Å. The real crystal's pattern can be another.", "Spin–orbit coupling is added to the collinear state by second variation. In r²SCAN the spin moments within atomic spheres are Fe ±2.61, Ge3 ±0.05 μB.", "The spins lie in the plane at right angles to c. Along c they cost 0.116 meV per magnetic atom more, so K = −0.58 MJ/m³, to within about 0.04 from the k-points and how they are summed.", "In meV per magnetic atom, the energy along a less that along c is made of −0.002 from spin–orbit coupling in second variation with smearing, +0.000 from removing the smearing and −0.114 from the dipolar fields between the atoms (without a sample's shape). Half the change in each element's spin–orbit energy is Sr −0.003, Fe +0.106, Ge −0.106. That splits what two elements cause together equally between them, and would add up to the first part if second order were exact.", "Orbital moments are means over a site's atoms, projected on orthogonalised (Löwdin) atomic orbitals, in second variation, and positive where parallel to the atom's spin.", "The elements' parts nearly cancel, so second variation may be far off a self-consistent result.", "The dipolar part is summed over the spin density of the run without spin–orbit coupling. It leaves out each atom's field on itself, taking an atom to be all the points that lie nearest to it. With touching spheres as the atoms, it would be −0.113 meV per magnetic atom, in place of −0.114.", "In its projected form, r²SCAN sees the spin density only along the direction that is being tested, so a tilt of the spins away from that direction has no exchange field. Symmetry lets the spins cant when they lie along some of these directions. The projected form leaves out the energy of that canting, which can exceed the whole anisotropy, and reverse its sign.", "The finest k-mesh has 1,960 points. The directions' energies are summed on it by tetrahedra, which have no smearing but converge more slowly with the k-mesh. The density, the spin and orbital moments and the elements' shares have a Gaussian smearing of 0.1 eV. The PAW data and the cutoff, of 561 eV, are the defaults of the DFT code."]}, "run_times": {"this_property": ["r²SCAN single point (13 atoms, 245 k-points, spin-polarised): 24 s on 4 vCPUs (Intel Xeon).", "NumPy and SciPy, dipolar sum over the spin density: 7 s on 4 vCPUs (Intel Xeon).", "r²SCAN single point with force-theorem magnetic anisotropy, continued from the converged state (13 atoms, 245 k-points, 1,960-point k-mesh for the non-self-consistent bands, spin-polarised): 5.9 min on 4 vCPUs (Intel Xeon).", "Together these used 26 vCPU-minutes."]}}